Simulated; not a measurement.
{"formula": "AuAsS", "space_group": "Pca2_1", "property": "point defect", "of": {"defect": "P on S's site"}, "method": {"name": "r²SCAN+rVV10 supercell at one k-point, searched from several starting structures in PBEsol, corrected for its size, and set against HSE06's band edges", "program": "VASP 6.6.1, with our DFT code for the band edges and the permittivity, and pydefect 0.10.1 for the correction", "known_error": "Twenty-four acceptors' levels were 0.26 eV from measured ones on average, and mostly too deep; formation energies were 0.5 eV off for Schottky and Frenkel pairs, nearly all in halides, and a like calculation of neutral oxygen vacancies was 0.8 eV off."}, "notes": ["Charges from +1 to −1 were calculated, in a supercell of 48 atoms whose images lie 11.3 Å apart. There, at one mean-value k-point, away from Γ, VASP relaxed nine defect structures with PBEsol, and then, with r²SCAN+rVV10, the best at each charge that the defect held. A relaxation stops, often at its first step in the second functional, once it is predicted to gain under 4 meV more in the first or 8 meV in the second, and that gain is counted. One that runs out of steps may have up to 50 meV left. The size correction (after Kumagai and Oba) uses a static permittivity of 9 to 21 by axis."], "caution": "Some of these results are doubtful; see the notes after them.", "structure": {"cell": {"a": 7.948, "b": 5.825, "c": 5.666}, "sites": [["Au", "4a", 0.0016, 0.2494, 0], ["As", "4a", 0.0988, 0.1393, 0.4011], ["S", "4a", 0.0871, 0.6406, 0.1033]], "relaxed_in": "r²SCAN+rVV10", "starting_structure": "a calculated one from the Alexandria database"}, "values": {"host_band_gap_eV": 0.84, "stable_charges": [0, -1], "transition_levels": [{"charges": "0/-1", "above_valence_band_eV": 0.15, "below_conduction_band_eV": 0.7, "kind": "probably a shallow acceptor"}], "formation_energy_with_fermi_level_at_valence_band_top_eV": {"0": 0.94, "-1": 1.09}, "formation_energy_with_fermi_level_in_mid_gap_eV": 0.66, "growth_for_these_energies": {"favours_the_defect": "most", "chemical_potentials_from_elements_at_0_K_eV": {"P": -0.24, "S": -0.29}, "in_equilibrium_with": ["the phases into which the crystal would decompose, in its place", "elemental Au", "solid As₄S₄ from the Materials Project", "solid Au₂As₃ (structure by analogy)", "solid Au₂P₃ from the Materials Project"]}, "unpaired_electrons": {"0": 1, "-1": 0}}, "ground_state": {"method": "r²SCAN+rVV10", "program": "our DFT code", "energy_above_hull_meV_per_atom": 5, "magnetic_order": "none"}, "notes_on_the_results": {"notes": ["Aligned by the mean electrostatic potential, HSE06's valence-band top lies 0.20 eV below r²SCAN+rVV10's, and its conduction-band bottom 0.14 eV above r²SCAN+rVV10's, whose gap is 0.51 eV with the supercell's settings. These values leave out spin–orbit coupling, which hardly changes the ground state's gap. Unless it is said below, a deep level stays put while those edges move, so its depth changes by that edge's shift.", "At a charge of 0 the hole has a wide orbital made of the band's own states, so that hole's energy is counted from the valence-band top, and moves with it from r²SCAN to HSE06.", "At a charge of −1, it has 1 As at 2.28 Å and 2 Au at 2.44 to 2.47 Å, where S had 1 As at 2.27 Å and 2 Au at 2.44 Å. At a charge of 0, with one unpaired electron, it has 1 As at 2.25 Å and 2 Au at 2.44 Å, where S had 1 As at 2.27 Å and 2 Au at 2.44 Å.", "These energies put the crystal 5 meV per atom above its competing phases of other formulas, which is within the functional's error, so it is taken as level with them, which narrows the chemical potentials' range or fixes them.", "With the Fermi level at the valence-band top, the formation energy is 1.01 eV at a charge of +1. By these runs that charge is never stable, and in a larger cell the defect may not keep it.", "The level (0/−1) is probably shallow, since nearly all of its depth is the correction for the cell's size. Only the nearest neighbours are listed, so longer bonds may be left out.", "The remaining notes are on the crystal's structure and ground state.", "At its size, the gap in r²SCAN+rVV10 is typically 20 to 40% too narrow, by our tests, and can be under half the real one."]}, "run_times": {"this_property": ["Our DFT code, r²SCAN single point, 2 runs (12 atoms): 13 s (36 k-points) and 23 s (150 k-points) on 4 vCPUs (AMD EPYC).", "Our DFT code, r²SCAN single point with band energies (12 atoms, 96 k-points, bands at 116 k-points): 12 s on 16 vCPUs (AMD EPYC).", "Our DFT code, r²SCAN single point with band energies, 6 runs (12 atoms): from 18 s (96 k-points, bands at 10 k-points) to 25 s (96 k-points, bands at 22 k-points) on 4 vCPUs (AMD EPYC), summing to 2.0 min.", "Our DFT code, HSE06 single point with band energies (12 atoms, 64 k-points, bands at 4 k-points): 2.4 min on 16 vCPUs (AMD EPYC).", "Our DFT code, r²SCAN DFPT Γ-point phonons, permittivity and Born charges with their ground state (12 atoms, 96 k-points, further k-points of its own for the field's response): 2.0 min on 16 vCPUs (AMD EPYC).", "pydefect, finite-size charge corrections, 8 runs: 2 s each on 4 vCPUs (AMD EPYC), summing to 16 s.", "Its runs, timed or not, include those on the perfect crystal, and any on an element, but not those behind its hull of competing phases."]}}